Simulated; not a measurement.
{"material": "amorphous SiO₂/largely crystalline HfO₂ with an oxide layer of 50% Na and 50% Nb", "family": "dipole layers between amorphous silica and largely crystalline hafnia", "design": {"dopant": "Na", "codopant": "Nb", "share": 50}, "added_cations_1e14_per_cm2": {"Na": 3.63, "Nb": 3.63}, "method": "Learned potentials made this structure. NEP89 quenched the two films, and PET-MAD relaxed them, and then, with every mass set to 25 u, melted the middle of the stack at 5000 K, held it at 3200 K for 4.5 ps, cooled it to 1400 K in 9 ps and then to 100 K, and relaxed it. r²SCAN at 500 eV (PAW, Γ point, dipole correction) then relaxed it for up to 12 steps, towards 0.12 eV/Å. Atoms tagged 0 stayed where the potentials put them, and those tagged 2 moved as one body. The undoped stacks' and crystalline oxides' values were calculated beforehand in the DFT code, with the same PAW files. A threshold shift is the vacuum step of a blank, which is the same stack with a layer of HfO₂, less this stack's.", "check_against_measurements": "This method missed its check: for six elements, differences between mean shifts were 0.32 V off, where 0.25 was allowed and predicting no change gives 0.44. That supports a large change's direction, and not its size. The other quantities are unchecked. No measured shift was compared for Na. No measured shift was compared for Nb.", "limits": "There is no silicon channel, gate metal or fixed charge, and the layer was put at the interface by hand. The potentials have no explicit long-range electrostatics. PET-MAD's energies favour large dipoles more than r²SCAN's do, so it probably exaggerates differences between layers. The slab's free faces can set its gap. The melt's height is fixed by an assumed volume for each oxide, which the added thickness mostly repeats.", "note": "This is one small glass. Its step scatters from glass to glass by 0.6 to 1.2 V, depending on the layer, so only the mean of many is a prediction. A state's shares are as the DFT code divides it among the atoms, and another division would give other shares.", "zero_of_the_shifts": "The blank only adds HfO₂ to HfO₂, which should shift nothing, yet its vacuum step lies 0.26 ± 0.05 V from that of the stack with no layer, for an unknown cause. So the zero of these shifts is unsure by about that much, and those from the blank were mostly more negative than the measured ones.", "threshold_shift_of_all_cells_V": {"mean": -1.181, "standard_error": 0.086, "cells": 126, "mean_from_the_stack_with_no_layer": -0.92}, "r2SCAN": {"vacuum_step_hafnia_less_silica_eV": -1.379, "slab_gap_eV": 2.531, "highest_filled_state_shares": {"O": 0.93, "Si": 0.05, "Hf": 0.0, "Na": 0.01, "Nb": 0.01}, "lowest_empty_state_shares": {"O": 0.31, "Si": 0.01, "Hf": 0.03, "Na": 0.0, "Nb": 0.64}, "threshold_shift_V": -0.239, "largest_force_left_eV_per_angstrom": 0.098, "dopants": {"Na": {"effective_coordination_number": 4.86, "oxygen_bond_angstrom": 2.461, "share_of_its_oxygens_on_Si": 0.46, "share_of_its_oxygens_on_Hf": 0.62}, "Nb": {"effective_coordination_number": 4.78, "oxygen_bond_angstrom": 1.921, "share_of_its_oxygens_on_Si": 0.47, "share_of_its_oxygens_on_Hf": 0.53}}, "Si_O_Si_bridges": 42, "oxygens_on_one_Si": 12, "O_O_bonds": 0}, "structure_from_the_learned_potentials": {"cell_angstrom": [10.5, 10.5, 29.0], "elements": "O O O O Si O Si O O O O O Si O O Si Si Si O Si Si O O O Si O Si O O Si O O O Si O O O O O Si Si O O Si O O O O O Si Si O O O O O O Si Si O Si O O O Si Si O O Si O O Si O O Hf Hf O O O O O O O O O Hf Hf O Hf O Hf Hf Hf Hf O O Hf O Hf O O O O O O O O Hf Hf O Hf Hf Hf O O O Hf O O O O O O Hf O Hf O O O O O O Hf Hf O O O Hf O O O O Hf Hf O Na O Na O O Nb O Nb O Nb O O Na Nb Na O O O O", "tags": "10110000110111101011100100001110110111110001000101110100000011100101001011211212112221121211122221221211121222221122222121121111121221211112221211111111111111111111", "positions_angstrom": [[5.05, 9.977, 11.736], [8.443, 6.073, 7.788], [5.793, 5.898, 13.716], [2.7, 3.635, 15.514], [9.724, 2.888, 8.269], [2.887, 0.908, 7.974], [4.263, 3.494, 6.941], [10.034, 6.24, 5.778], [1.044, 9.309, 9.861], [0.052, 0.445, 11.683], [4.219, 4.968, 6.275], [9.109, 6.415, 10.397], [3.453, 1.841, 9.2], [3.159, 9.002, 15.99], [0.897, 5.754, 11.518], [7.697, 0.242, 5.799], [10.015, 1.887, 11.084], [8.454, 5.959, 6.155], [2.005, 3.937, 17.913], [2.516, 4.795, 14.409], [4.662, 6.989, 14.172], [3.634, 6.554, 8.136], [2.22, 6.694, 5.972], [9.491, 1.85, 9.533], [1.938, 1.7, 6.887], [7.77, 4.581, 5.564], [6.352, 8.117, 6.058], [4.83, 7.526, 5.914], [8.653, 2.228, 11.937], [5.75, 0.389, 10.57], [6.778, 3.933, 12.496], [3.028, 2.708, 6.185], [8.924, 8.835, 9.011], [8.736, 5.313, 9.254], [8.655, 2.882, 7.082], [7.763, 4.149, 10.067], [3.685, 7.993, 10.366], [5.706, 6.305, 9.934], [2.647, 2.45, 10.468], [7.394, 3.07, 11.276], [7.491, 9.409, 8.442], [9.236, 10.458, 5.355], [0.541, 7.594, 7.873], [0.893, 9.544, 11.438], [6.641, 9.567, 5.326], [3.904, 3.24, 8.534], [10.012, 4.357, 8.904], [6.801, 9.936, 9.812], [6.643, 8.289, 7.641], [4.197, 6.561, 9.668], [6.65, 4.521, 13.998], [2.392, 9.594, 12.043], [7.672, 0.173, 7.433], [10.498, 8.279, 11.912], [0.144, 10.117, 7.64], [0.609, 8.67, 5.472], [5.844, 3.1, 6.77], [0.024, 8.908, 8.721], [0.727, 7.261, 6.272], [7.322, 1.73, 5.247], [10.104, 6.694, 11.714], [2.858, 4.243, 12.921], [3.225, 5.332, 10.327], [1.306, 0.767, 5.715], [0.179, 10.134, 6.01], [3.83, 8.862, 11.712], [0.671, 2.4, 7.688], [9.205, 6.402, 13.009], [3.73, 6.478, 6.539], [7.495, 7.1, 5.512], [4.576, 0.793, 9.6], [7.357, 3.101, 6.153], [4.823, 3.89, 17.804], [2.043, 1.507, 19.558], [7.382, 7.114, 23.325], [3.588, 0.163, 19.634], [10.2, 5.39, 19.845], [8.529, 1.865, 23.753], [7.483, 4.554, 18.699], [8.856, 3.616, 21.94], [7.935, 1.976, 15.832], [10.261, 7.653, 18.033], [3.279, 5.361, 23.751], [0.882, 3.612, 21.747], [0.842, 8.864, 23.706], [0.38, 0.036, 19.514], [8.415, 8.716, 17.439], [8.531, 8.863, 23.753], [5.907, 3.518, 19.415], [6.13, 3.617, 21.74], [1.378, 8.449, 16.719], [9.611, 6.153, 14.989], [1.093, 7.234, 19.636], [7.382, 3.615, 23.327], [3.285, 8.868, 23.75], [6.089, 8.866, 23.694], [4.721, 8.867, 22.22], [3.404, 6.114, 14.758], [9.973, 8.865, 22.231], [3.284, 1.865, 23.749], [8.002, 4.848, 14.75], [3.601, 3.615, 21.932], [6.616, 1.992, 18.142], [5.414, 7.915, 15.254], [2.08, 9.193, 19.469], [3.605, 7.115, 21.94], [0.895, 4.998, 14.639], [4.721, 1.867, 22.22], [7.384, 0.114, 23.326], [0.84, 1.866, 23.708], [9.972, 1.866, 22.232], [2.134, 3.613, 23.33], [0.988, 3.31, 19.604], [5.005, 5.392, 20.019], [8.854, 7.118, 21.935], [6.084, 5.366, 23.697], [2.134, 7.115, 23.331], [6.131, 7.113, 21.738], [0.883, 7.118, 21.746], [4.827, 6.857, 17.91], [3.604, 0.118, 21.933], [2.262, 5.459, 19.954], [8.981, 10.485, 18.485], [2.139, 0.114, 23.332], [10.047, 4.96, 16.723], [5.855, 7.332, 19.504], [8.329, 6.892, 16.474], [10.111, 1.873, 20.193], [4.814, 1.822, 20.116], [0.837, 5.369, 23.698], [5.79, 3.6, 15.055], [8.527, 5.368, 23.75], [4.718, 5.364, 22.222], [3.471, 5.398, 18.387], [6.088, 1.868, 23.694], [4.85, 8.965, 20.106], [2.156, 6.912, 17.818], [8.94, 5.776, 18.3], [0.235, 2.097, 15.408], [8.857, 0.115, 21.94], [0.883, 0.114, 21.751], [6.132, 0.114, 21.74], [9.628, 1.014, 16.769], [9.968, 5.368, 22.226], [5.53, 0.575, 15.602], [7.184, 0.37, 19.79], [0.746, 10.318, 17.367], [6.968, 6.422, 11.644], [6.389, 1.83, 10.988], [0.443, 3.14, 11.406], [6.216, 2.193, 16.349], [10.188, 8.794, 20.228], [2.07, 4.202, 11.222], [10.423, 2.651, 17.867], [4.922, 9.456, 16.456], [4.176, 7.84, 12.917], [6.415, 9.025, 17.64], [8.697, 0.718, 13.778], [0.891, 3.589, 16.323], [6.247, 5.862, 16.459], [8.818, 9.899, 15.879], [7.792, 7.333, 19.061], [4.211, 0.062, 17.821], [0.337, 7.732, 15.264]]}, "structure_after_r2SCAN": {"cell_angstrom": [10.5, 10.5, 29.0], "elements": "O O O O Si O Si O O O O O Si O O Si Si Si O Si Si O O O Si O Si O O Si O O O Si O O O O O Si Si O O Si O O O O O Si Si O O O O O O Si Si O Si O O O Si Si O O Si O O Si O O Hf Hf O O O O O O O O O Hf Hf O Hf O Hf Hf Hf Hf O O Hf O Hf O O O O O O O O Hf Hf O Hf Hf Hf O O O Hf O O O O O O Hf O Hf O O O O O O Hf Hf O O O Hf O O O O Hf Hf O Na O Na O O Nb O Nb O Nb O O Na Nb Na O O O O", "tags": "10110000110111101011100100001110110111110001000101110100000011100101001011211212112221121211122221221211121222221122222121121111121221211112221211111111111111111111", "positions_angstrom": [[5.012, 9.939, 11.729], [8.443, 6.073, 7.788], [5.628, 5.802, 13.713], [2.538, 3.56, 15.56], [9.724, 2.888, 8.269], [2.887, 0.908, 7.974], [4.263, 3.494, 6.941], [10.034, 6.24, 5.778], [1.026, 9.301, 9.875], [0.016, 0.439, 11.684], [4.219, 4.968, 6.275], [9.106, 6.41, 10.393], [3.44, 1.844, 9.203], [2.972, 8.894, 16.028], [0.875, 5.749, 11.557], [7.697, 0.242, 5.799], [9.986, 1.887, 11.08], [8.454, 5.959, 6.155], [1.796, 3.833, 17.96], [2.36, 4.702, 14.432], [4.51, 6.9, 14.181], [3.634, 6.554, 8.136], [2.22, 6.694, 5.972], [9.479, 1.846, 9.526], [1.938, 1.7, 6.887], [7.77, 4.581, 5.564], [6.352, 8.117, 6.058], [4.83, 7.526, 5.914], [8.63, 2.237, 11.938], [5.725, 0.356, 10.573], [6.678, 3.888, 12.468], [3.028, 2.708, 6.185], [8.924, 8.842, 9.011], [8.727, 5.309, 9.255], [8.655, 2.882, 7.082], [7.75, 4.144, 10.068], [3.645, 7.973, 10.376], [5.687, 6.305, 9.949], [2.623, 2.459, 10.458], [7.36, 3.052, 11.266], [7.491, 9.409, 8.442], [9.236, 10.458, 5.355], [0.541, 7.594, 7.873], [0.857, 9.532, 11.45], [6.641, 9.567, 5.326], [3.904, 3.24, 8.534], [10.012, 4.357, 8.904], [6.775, 9.913, 9.805], [6.643, 8.289, 7.641], [4.175, 6.549, 9.678], [6.497, 4.433, 13.985], [2.354, 9.578, 12.061], [7.672, 0.173, 7.433], [10.46, 8.269, 11.926], [0.144, 10.117, 7.64], [0.609, 8.67, 5.472], [5.844, 3.1, 6.77], [0.024, 8.908, 8.721], [0.727, 7.261, 6.272], [7.322, 1.73, 5.247], [10.069, 6.68, 11.731], [2.768, 4.147, 12.96], [3.214, 5.32, 10.35], [1.306, 0.767, 5.715], [0.179, 10.134, 6.01], [3.785, 8.833, 11.726], [0.671, 2.4, 7.688], [9.142, 6.375, 13.004], [3.73, 6.478, 6.539], [7.495, 7.1, 5.512], [4.551, 0.793, 9.619], [7.357, 3.101, 6.153], [4.598, 3.801, 17.845], [1.84, 1.39, 19.606], [7.172, 6.992, 23.364], [3.38, 0.035, 19.666], [9.989, 5.295, 19.859], [8.319, 1.743, 23.792], [7.273, 4.444, 18.698], [8.646, 3.494, 21.979], [7.763, 1.837, 15.803], [10.063, 7.561, 18.06], [3.069, 5.239, 23.789], [0.672, 3.49, 21.786], [0.632, 8.742, 23.744], [0.164, -0.088, 19.563], [8.224, 8.601, 17.452], [8.321, 8.741, 23.792], [5.69, 3.39, 19.415], [5.92, 3.495, 21.779], [1.191, 8.351, 16.78], [9.465, 6.062, 14.998], [0.872, 7.106, 19.676], [7.172, 3.493, 23.365], [3.075, 8.746, 23.788], [5.879, 8.744, 23.733], [4.511, 8.745, 22.258], [3.229, 6.045, 14.744], [9.763, 8.743, 22.27], [3.074, 1.743, 23.788], [7.859, 4.773, 14.715], [3.391, 3.493, 21.971], [6.423, 1.9, 18.114], [5.243, 7.782, 15.316], [1.872, 9.069, 19.499], [3.395, 6.993, 21.979], [0.737, 4.886, 14.645], [4.511, 1.745, 22.258], [7.174, -0.009, 23.365], [0.63, 1.744, 23.746], [9.762, 1.744, 22.271], [1.924, 3.491, 23.368], [0.781, 3.164, 19.641], [4.802, 5.272, 20.06], [8.644, 6.996, 21.973], [5.874, 5.244, 23.736], [1.924, 6.993, 23.369], [5.921, 6.991, 21.777], [0.673, 6.996, 21.785], [4.63, 6.757, 17.962], [3.394, -0.004, 21.972], [2.07, 5.366, 20.017], [8.778, 10.376, 18.512], [1.929, -0.008, 23.37], [9.873, 4.857, 16.724], [5.661, 7.199, 19.555], [8.152, 6.779, 16.483], [9.896, 1.756, 20.224], [4.624, 1.692, 20.138], [0.627, 5.247, 23.737], [5.652, 3.493, 15.032], [8.317, 5.246, 23.788], [4.508, 5.242, 22.26], [3.263, 5.301, 18.443], [5.878, 1.746, 23.732], [4.654, 8.843, 20.14], [1.95, 6.798, 17.862], [8.737, 5.656, 18.307], [0.075, 1.974, 15.443], [8.647, -0.007, 21.979], [0.673, -0.008, 21.789], [5.922, -0.008, 21.779], [9.444, 0.901, 16.818], [9.758, 5.246, 22.264], [5.34, 0.446, 15.596], [6.867, 0.204, 19.74], [0.566, 10.228, 17.422], [6.932, 6.369, 11.681], [6.388, 1.79, 10.97], [0.418, 3.132, 11.408], [6.049, 2.063, 16.312], [9.973, 8.671, 20.264], [2.04, 4.198, 11.239], [10.225, 2.555, 17.895], [4.732, 9.346, 16.479], [4.097, 7.809, 12.937], [6.237, 8.942, 17.658], [8.81, 0.711, 13.79], [0.715, 3.482, 16.352], [6.049, 5.758, 16.488], [8.686, 9.782, 15.907], [7.587, 7.205, 19.07], [4.028, -0.067, 17.862], [0.189, 7.624, 15.311]]}, "run_times": ["melt and quench of 2 cells with the learned potential PET-MAD, 64 runs (164 atoms): 2,143 to 8,063 s each on 4 vCPUs (AMD EPYC, Intel Xeon).", "r²SCAN relaxation, 127 runs (164 atoms): 98 to 1,112 s each on 16 vCPUs (AMD EPYC, Intel Xeon).", "HSE06 single point, 3 runs (164 atoms): 463 to 929 s each on 16 vCPUs (AMD EPYC, Intel Xeon)."]}